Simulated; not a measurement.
{"formula": "CaZrAs2", "space_group": "R-3m", "property": "electric field gradients and quadrupole couplings", "method": {"name": "r²SCAN", "program": "dft", "known_error": "In our tests on 74 crystals, 83 quadrupole couplings of various elements lay typically 10% from the measured ones, and within 25% four times in five, though small ones can be far off."}, "notes": ["The gradients are for atoms at rest. Vzz is the tensor's principal value of largest size. A coupling is the size of eQVzz/h, for the isotope's tabulated quadrupole moment Q (Stone, IAEA, INDC(NDS)-0833, 2021)."], "caution": "Some of these results are doubtful; see the notes after them.", "structure": {"cell": {"a": 3.964, "c": 20.361}, "sites": [["Ca", "3a", 0, 0, 0], ["Zr", "3b", 0, 0, 0.5], ["As", "6c", 0, 0, 0.2421]], "relaxed_in": "r²SCAN", "starting_structure": "a calculated one from the Alexandria database"}, "values": {"sites": {"Ca": {"Vzz_1e21_V_per_m2": -0.07, "asymmetry": 0.0, "isotope": "43Ca", "quadrupole_coupling_size_MHz": 0.072, "highest_NQR_line_MHz": 0.016}, "Zr": {"Vzz_1e21_V_per_m2": -2.06, "asymmetry": 0.0, "isotope": "91Zr", "quadrupole_coupling_size_MHz": 8.75, "highest_NQR_line_MHz": 2.62}, "As": {"Vzz_1e21_V_per_m2": -1.54, "asymmetry": 0.0, "Vzz_axis": "along c", "isotope": "75As", "quadrupole_coupling_size_MHz": 11.6, "highest_NQR_line_MHz": 5.8}}}, "ground_state": {"method": "r²SCAN", "program": "dft", "energy_above_hull_meV_per_atom": 0, "magnetic_order": "none"}, "notes_on_the_results": {"notes": ["By Löwdin's projections, As's p orbital along the axis of Vzz holds 1.37 electrons, and the two across it 1.34 each on average. These counts move charge from anions to cations, so they compare only between sites with like neighbours, and to about 0.03 electron. In our tests an imbalance of under 0.2 electron followed the gradient poorly.", "At Ca and Zr, a coarser mesh of k-points may change the gradient by up to a quarter, or by 0.04 × 10²¹ V/m² where it is small."]}, "run_times": {"this_property": ["r²SCAN single point with electric field gradients (4 atoms, 10,976 k-points): 18 s on 16 vCPUs (AMD EPYC).", "r²SCAN single point with electric field gradients (4 atoms, 4,624 k-points): 29 s on 4 vCPUs (AMD EPYC).", "r²SCAN single point (4 atoms, 2,704 k-points): 24 s on 4 vCPUs (AMD EPYC).", "Together these used 8.3 vCPU-minutes."]}}